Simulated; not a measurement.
{"formula": "K3Cd2SbO6", "space_group": "C2/m", "property": "point defect", "of": {"defect": "In on Cd's site"}, "method": {"name": "HSE06 supercell at one k-point, with the atoms held where r²SCAN left them after a search in PBEsol, and corrected for its size", "program": "VASP 6.6.1, with our DFT code for the band gap and the permittivities, and pydefect 0.10.1 for the correction"}, "notes": ["Charges from +1 to −1 were calculated, in a supercell of 60 atoms whose images lie 9.8 Å apart. There, at one mean-value k-point, away from Γ, VASP relaxed ten defect structures with PBEsol, and then, with r²SCAN, the best at each charge that the defect held. A relaxation stops, often at its first step in the second functional, once it is predicted to gain under 4 meV more in the first or 8 meV in the second, and that gain is counted. One that runs out of steps may have up to 50 meV left. The size correction (after Kumagai and Oba) uses a static permittivity of 7.8 to 11.8 by axis.", "Only the nearest neighbours are listed, so longer bonds may be left out.", "The remaining notes are on the crystal's structure and ground state.", "The gap of an oxide of Zn, Cd, In or tetravalent Sn in r²SCAN is often half the real one."], "caution": "Some of these results are doubtful; see the notes after them.", "structure": {"cell": {"a": 5.797, "b": 10.029, "c": 6.353, "beta": 107.64}, "sites": [["K", "2a", 0, 0, 0], ["K", "4g", 0, 0.324, 0], ["Cd", "4h", 0, 0.1659, 0.5], ["Sb", "2d", 0, 0.5, 0.5], ["O", "4i", 0.2735, 0, 0.6895], ["O", "8j", 0.2084, 0.3542, 0.6859]], "relaxed_in": "r²SCAN", "starting_structure": "a calculated one from the Alexandria database"}, "values": {"host_band_gap_eV": 3.33, "stable_charges": [1, 0], "further_charges_may_be_stable": true, "transition_levels": [{"charges": "+1/0", "above_valence_band_eV": 3.28, "below_conduction_band_eV": 0.05, "kind": "shallow donor"}]}, "ground_state": {"method": "r²SCAN", "program": "our DFT code", "energy_above_hull_meV_per_atom": 0, "magnetic_order": "none"}, "notes_on_the_results": {"notes": ["VASP then ran HSE06 on two of the defect's structures and on the perfect cell, with the atoms held. Those are the states that were stable in r²SCAN or might become so, and the hybrid hasn't tested any other charge. The valence-band top is the perfect cell's highest level, moved by r²SCAN's step from its k-point to the true top, and the gap of 3.3 eV is HSE06's by our DFT code. These values leave out spin–orbit coupling, which hardly changes the ground state's gap.", "As the Fermi level rises through the gap, the defect's charge goes from +1 to 0. (+1/0) is shallow: no deeper state of its electron was found, and a hydrogen-like model with a calculated band mass of 0.34 free-electron masses binds it by roughly 0.047 eV. No negative state was found to be stable in the gap.", "Counting from the valence-band top, the study from r²SCAN's energies, in the same gap, has (+1/0) shallow, about 0.047 eV from the conduction-band bottom by a hydrogen-like model.", "At a charge of +1, it has 6 O at 2.23 Å, where Cd had 6 O at 2.35 Å.", "In HSE06 some of the charge is in a band at a charge of 0, so that state is left out.", "At a charge of −1 the extra electrons spread widely from each of the search's usual starting structures that settled in PBEsol, whose conduction band lies too low. So four distorted starting structures were relaxed again at a k-point where that band lies 0.87 eV higher. None gave a settled structure with those electrons localised in the gap. A DX centre isn't ruled out.", "These further numbers aren't settled. A state at a charge of 0 isn't counted, since some of the charge is in a band. If it is counted, then by HSE06's own states, at +1 and 0, (+1/0) lies 0.28 eV inside the conduction band. The energy of so spread an electron depends on the cell. At its one k-point, the perfect crystal's lowest empty level lies 0.68 eV above the conduction-band bottom, and the electron gains up to 0.15 eV by exchange with itself.", "A shallow level's depth isn't the hybrid's own, since the model takes its mass and permittivity from the study in r²SCAN. HSE06 often makes so wide a gap too narrow, by a few tenths of an eV or, in the widest, by over 2 eV, so levels may lie further from one edge or both than is given, and one just inside the true gap may be missed."], "on_the_method": {"known_error": "Twenty donors' levels were 0.13 eV from measured ones on average, but the eight deeper than 0.1 eV were 0.3 off and the worst 1.2."}}, "run_times": {"this_property": ["Our DFT code, r²SCAN single point (12 atoms, 60 k-points): 20 s on 4 vCPUs (Intel Xeon Platinum 8259CL).", "Our DFT code, HSE06 single point with band energies (12 atoms, 63 k-points, bands at 4 k-points): 2.4 min on 16 vCPUs (Intel Xeon).", "Our DFT code, r²SCAN single point with band energies (12 atoms, 5×5×5 k-mesh, bands at 4 k-points): 20 s on 4 vCPUs (Intel Xeon).", "Our DFT code, r²SCAN DFPT Γ-point phonons, permittivity and Born charges with their ground state (12 atoms, 100 k-points, further k-points of its own for the field's response): 39 s on 16 vCPUs (Intel Xeon).", "pydefect, finite-size charge corrections, 13 runs: 2 to 3 s each on 4 vCPUs, summing to 27 s.", "Its runs, timed or not, include those on the perfect crystal, and the semilocal search for the defect's structures."]}}